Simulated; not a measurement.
{"formula": "C17H16F2O2", "space_group": "P-1", "property": "orbital make-up of the electronic states", "method": {"name": "r²SCAN+rVV10, with Löwdin's projections of the states", "program": "our DFT code", "known_error": "In our tests on 61 crystals, our DFT code and VASP agreed within 0.05 eV on a centre and 1 point on a share nine times in ten, but another choice of orbitals often changes a share by 10 to 60% of itself, and typically moves a centre by 0.1 eV, or by 0.3 for an early metal's d and 0.7 for a metal's p."}, "notes": ["Our DFT code projects the states on free atoms' orbitals, made orthogonal by Löwdin's method, and our own script averages over energy, so counts and shares are approximate.", "A shell's centre is the mean energy of the middle 80% of its filled states, over all its element's atoms, and its marks are the means around their 10% and 90% points. Its count includes its share of the bonds, so a formally empty shell has one too.", "Energies are from the valence-band top, and states are counted down to −12 eV. A shell may have gaps between its marks, so its centre is a mean and needn't be a level. Weight in a distant band can pull a mark far out, and the centre too.", "The shares of the highest filled and the lowest empty state are means over any states that are degenerate with them. Those within 0.3 eV can differ, since a flatter band nearby can outweigh that state.", "The rest of the states lies in shells that aren't named, such as most elements' outer s, or in no orbital, as between the atoms.", "The remaining notes are on the crystal's structure and ground state.", "In a crystal of molecules, the gap in r²SCAN+rVV10 was typically 35 to 45% narrower than by G₀W₀ in our tests."], "caution": "Some of these results are doubtful; see the notes after them.", "structure": {"cell": {"a": 5.926, "b": 10.258, "c": 11.963, "alpha": 80.61, "beta": 85.01, "gamma": 74.03}, "sites": [["C", "2i", 0.0226, 0.2179, 0.0841], ["C", "2i", 0.0181, 0.6183, 0.1529], ["C", "2i", 0.0622, 0.1164, 0.178], ["C", "2i", 0.0608, 0.5064, 0.2385], ["C", "2i", 0.0842, 0.9701, 0.8014], ["C", "2i", 0.1577, 0.7654, -0.0105], ["C", "2i", 0.2036, 0.6528, 0.0853], ["C", "2i", 0.2633, 0.9607, 0.8716], ["C", "2i", 0.2945, 0.8741, 0.4796], ["C", "2i", 0.2883, 0.4252, 0.2587], ["C", "2i", 0.2942, 0.8584, 0.9642], ["C", "2i", 0.3357, 0.3073, 0.3533], ["C", "2i", 0.4096, 0.3477, 0.4596], ["C", "2i", 0.4323, 0.5725, 0.1069], ["C", "2i", 0.4732, 0.46, 0.1913], ["C", "2i", 0.4689, 0.7277, 0.3373], ["C", "2i", 0.4826, 0.2265, 0.5532], ["H", "2i", 0.0844, 0.5196, 0.7094], ["H", "2i", 0.1135, 0.061, 0.4478], ["H", "2i", 0.1306, 0.2894, 0.0689], ["H", "2i", 0.16, 0.3194, 0.8613], ["H", "2i", 0.1997, 0.1058, 0.2353], ["H", "2i", 0.1783, 0.271, 0.3745], ["H", "2i", 0.2633, 0.4253, 0.4923], ["H", "2i", 0.327, 0.6771, 0.3517], ["H", "2i", 0.3456, 0.1722, 0.5717], ["H", "2i", 0.3732, 1.0307, 0.856], ["H", "2i", 0.3486, 0.6032, 0.7955], ["H", "2i", 0.3738, 0.3445, 0.6914], ["H", "2i", 0.4193, 0.8141, 0.2697], ["H", "2i", 0.4216, 0.4046, 0.9459], ["H", "2i", 0.4445, 0.6053, 0.5625], ["H", "2i", 0.4755, 0.2224, 0.326], ["O", "2i", 0.1358, 0.8383, 0.5394], ["O", "2i", 0.2782, 1.0012, 0.4335], ["F", "2i", 0.0538, 0.0677, 0.7095], ["F", "2i", 0.4653, 0.8511, 0.0344]], "relaxed_in": "r²SCAN+rVV10", "starting_structure": "a measured one from the Crystallography Open Database"}, "values": {"filled_shells": {"C 2p": {"electrons_per_atom": 2.8, "centre_eV": -4.8, "lower_mark_eV": -9.3, "upper_mark_eV": -1.1}, "H 1s": {"electrons_per_atom": 0.7, "centre_eV": -5.47, "lower_mark_eV": -10.2, "upper_mark_eV": -2.7}, "O 2p": {"electrons_per_atom": 4.7, "centre_eV": -4.5, "lower_mark_eV": -9.1, "upper_mark_eV": -1.5}, "F 2p": {"electrons_per_atom": 5.3, "centre_eV": -6.06, "lower_mark_eV": -9.4, "upper_mark_eV": -3.3}}, "shares_within_0.3_eV_of_the_valence_band_top_percent": {"C 2p": 92, "F 2p": 6, "H 1s": 1, "the rest": 1}, "shares_within_0.3_eV_of_the_conduction_band_bottom_percent": {"C 2p": 91, "F 2p": 2, "H 1s": 1, "the rest": 5}, "shares_of_the_highest_filled_state_percent": {"C 2p": 93, "F 2p": 5, "H 1s": 1, "the rest": 1}, "shares_of_the_lowest_empty_state_percent": {"C 2p": 91, "F 2p": 2, "H 1s": 1, "the rest": 6}}, "ground_state": {"method": "r²SCAN+rVV10", "program": "our DFT code", "energy_above_hull_meV_per_atom": 174, "magnetic_order": "none"}, "notes_on_the_results": {"notes": ["What a shell has below the lowest energy that is counted, as in the 2s bands of N, O and F, is left out, so its count can be short. That limit may run through a band here, so the marks and centres of H 1s may depend on it.", "The remaining notes are on the crystal's structure and ground state.", "The crystal's relaxation moved far from the starting structure.", "Its volume ends 8% smaller than in the measured structure from which it began. The calculation leaves out thermal and zero-point expansion."]}, "run_times": {"this_property": ["Our DFT code, r²SCAN+rVV10 single point with density of states (74 atoms, 45 k-points, 300-point k-mesh for the density of states): 2.1 min on 16 vCPUs (AMD EPYC)."]}}